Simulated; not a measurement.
{"formula": "TeO2", "space_group": "Pbca", "property": "band gap under pressure", "method": {"name": "r²SCAN+rVV10, from cells of slightly less and more volume with the shape and atoms relaxed, at 0 K", "program": "dft", "known_error": "In our tests of r²SCAN on nine mostly stiff crystals without moments, the gap's dE/d ln V was on average 1.0 eV from the measured one and its dE/dP 7 meV per GPa, though a soft crystal's error per GPa can be many times that."}, "notes": ["Its molecules, chains or layers are only weakly bound to one another, so the modulus, and any slope per GPa, is rough.", "The slopes leave out spin–orbit coupling, which can change them.", "The remaining notes are on the crystal's structure and ground state.", "A real form can lie above another if it is made at high pressure or temperature. DFT can also misrank two forms, as r²SCAN puts rutile above anatase, and hcp Co above bcc.", "The gap in r²SCAN+rVV10 is typically 20 to 30% too narrow, by our tests."], "values": {"gap_slope_with_pressure_meV_per_GPa": -51.5, "gap_slope_with_log_volume_eV": 1.84, "least_direct_gap_slope_with_log_volume_eV": 1.84, "hydrostatic_bulk_modulus_GPa": 35.8}, "measured": ["Measured: bulk modulus 51.3 GPa (orthorhombic)."], "structure": {"cell": {"a": 5.358, "b": 5.611, "c": 12.159}, "sites": [["Te", "8c", 0.0205, 0.123, 0.1177], ["O", "8c", 0.139, 0.1697, 0.9715], ["O", "8c", 0.2137, 0.0808, 0.6666]], "relaxed_in": "r²SCAN+rVV10", "starting_structure": "a measured one from the Crystallography Open Database"}, "ground_state": {"method": "r²SCAN+rVV10", "program": "dft", "energy_above_hull_meV_per_atom": 7, "band_gap_eV": 2.56, "band_gap_with_spin_orbit_eV": 2.49, "magnetic_order": "none"}, "notes_on_the_results": {"notes": ["With 2% less and more volume (steps of 0.02 in ln V), and the shape and atoms relaxed, the pressure changes by +0.78 and −0.66 GPa, which is a bulk modulus of 35.8 GPa. Each 1% of volume changes a by 0.61%, b by 0.02% and c by 0.37%.", "The r²SCAN+rVV10 gap changes by −34 meV when squeezed and by +40 meV when stretched, so dE/d ln V is 1.84 eV and dE/dP is −51.5 meV per GPa.", "The gap stays direct, so the least direct gap has nearly the same slope.", "The remaining notes are on the crystal's structure and ground state.", "The crystal lies 7 meV per atom above another structure of this formula, a measured one (COD 1530871) in space group P4_32_12, whose strongest bonds, judged by their lengths, form a three-dimensional network."]}, "run_times": {"this_property": ["r²SCAN+rVV10 relaxation in a fixed cell, 6 runs (24 atoms, 100 k-points): from 16 s (1 step) to 99 s (7 steps) on 16 vCPUs, summing to 5.8 min.", "r²SCAN+rVV10 single point with band energies, 3 runs (24 atoms, 24 k-points, bands at 36 k-points): 14 to 20 s each on 16 vCPUs, summing to 50 s.", "Together these used 1.8 vCPU-hours."]}}